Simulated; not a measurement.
{"material": "amorphous Si₀.₆La₀.₄O₁.₈ on monolayer MoS₂", "family": "amorphous insulators on monolayer channels", "design": {"channel": "MoS2", "host": "Si", "guest": "La", "share": 0.4, "nitrogen": 0}, "what": "one cell of amorphous Si₀.₆La₀.₄O₁.₈", "formula": "La16O72Si24", "method": "Quenched from the melt with the learned potential PET-MAD, which also gave the vibrations, and relaxed with its cell in r²SCAN (our DFT code). The gap with vibrations is from one snapshot, so its difference from the gap at rest is noisy. A gap is at Γ. It passes over one filled level for every 20 anions, and up to as many empty ones that are spread over fewer than ten atoms. The optical permittivity is from r²SCAN in VASP.", "check_against_measurements": {"summary": "This method failed its check, against 20 barriers for holes by photoemission on MoS₂ and WS₂ of one or more layers. A change of insulator was 1.31 eV off (root mean square), where 0.5 was allowed and predicting no change gives 1.28. The values were 1.0 eV off, and the worst, one each of TiO₂ and ZnO, 2.5 eV. Three changes of channel on silica were 0.95 eV off, against 0.57. Six conduction edges by internal photoemission were from 0.4 eV too low to 1.4 eV too high. These figures are from before hydrogen was tethered to the anions in the melt. The channel's gap, which the barrier for electrons subtracts, is unchecked, as are the density, the permittivity and the bonds.", "properties": {}}, "caveats": ["By our own rule, a cell is partly crystallised if its cations' strongest Bragg peak is over half a perfect crystal's. Glassy ones have 0.15 to 0.4 of it, and some lie between.", "The hybrid's gaps of these glasses can miss those of real films by about 2 eV either way. Silica's is 9.9 eV against a measured 8.9 (Afanas'ev and Stesmans, 2000)."], "quench_ps": 13.8, "partly_crystallised": false, "density_g_cm3": 4.151, "optical_permittivity_zz": 3.018, "gap_ev": {"r2scan": 5.129, "hse06": 6.299, "dielectric_dependent_pbe0": 7.837, "dielectric_dependent_pbe0_with_vibrations": 7.383}, "cations": {"La": {"anions_around": 7.438, "median_bond_angstrom": 2.514}, "Si": {"anions_around": 4.0, "median_bond_angstrom": 1.627}}, "largest_force_left_ev_angstrom": 0.055, "structure_from_learned_potential": {"lattice_angstrom": [[11.735, 0.0, 0.0], [0.0, 11.735, 0.0], [0.0, 0.0, 11.735]], "sites_fractional": [["Si", 0.2982, 0.7362, 0.0457], ["La", 0.1578, 0.2649, 0.6542], ["O", 0.6288, 0.4552, 0.7047], ["Si", 0.5518, 0.5464, 0.3337], ["O", 0.166, 0.5366, 0.3013], ["O", 0.5304, 0.0976, 0.0529], ["Si", 0.4538, 0.1567, 0.9571], ["Si", 0.7245, 0.7277, 0.0521], ["Si", 0.8503, 0.2069, 0.5862], ["O", 0.8134, 0.0715, 0.9221], ["Si", 0.3019, 0.2704, 0.4187], ["O", 0.99, 0.5298, 0.8672], ["O", 0.474, 0.9264, 0.2982], ["O", 0.3761, 0.7838, 0.1497], ["O", 0.3079, 0.7574, 0.7509], ["O", 0.7125, 0.001, 0.7326], ["O", 0.191, 0.4172, 0.7838], ["O", 0.2286, 0.6244, 0.0772], ["O", 0.7784, 0.801, 0.9495], ["Si", 0.7161, 0.4975, 0.1195], ["O", 0.5953, 0.4407, 0.4101], ["O", 0.1174, 0.1054, 0.8058], ["O", 0.62, 0.6836, 0.6335], ["Si", 0.0372, 0.5308, 0.3515], ["O", 0.2745, 0.9735, 0.2342], ["Si", 0.9046, 0.6889, 0.4986], ["O", 0.1101, 0.9986, 0.6113], ["O", 0.7282, 0.8108, 0.1611], ["O", 0.7892, 0.3271, 0.577], ["O", 0.5631, 0.1373, 0.6378], ["O", 0.2165, 0.1734, 0.4726], ["Si", 0.4986, 0.6254, 0.9513], ["Si", 0.5228, 0.6738, 0.5328], ["La", 0.1319, 0.206, 0.0038], ["O", 0.5955, 0.6797, 0.0312], ["O", 0.1161, 0.631, 0.7239], ["Si", 0.1816, 0.7541, 0.7019], ["Si", 0.8632, 0.2911, 0.1029], ["O", 0.1068, 0.8528, 0.7735], ["La", 0.2694, 0.6183, 0.4561], ["La", 0.8287, 0.4007, 0.7854], ["Si", 0.6448, 0.5871, 0.7329], ["O", 0.2947, 0.7939, 0.3597], ["O", 0.8226, 0.582, 0.5153], ["O", 0.0171, 0.73, 0.9993], ["O", 0.0764, 0.8676, 0.1697], ["La", 0.668, 0.8767, 0.345], ["O", 0.0183, 0.9517, 0.9732], ["O", 0.484, 0.3385, 0.1399], ["Si", 0.5238, 0.3818, 0.017], ["La", 0.4587, 0.1395, 0.2266], ["O", 0.9887, 0.2944, 0.1566], ["O", 0.8402, 0.0093, 0.2963], ["O", 0.5079, 0.2847, 0.9214], ["La", 0.0338, 0.5362, 0.0716], ["La", 0.8014, 0.4293, 0.3978], ["O", 0.8722, 0.3206, 0.9701], ["La", 0.9187, 0.734, 0.8155], ["Si", 0.0749, 0.9898, 0.7447], ["O", 0.0022, 0.4197, 0.6818], ["La", 0.2688, 0.9514, 0.496], ["O", 0.7994, 0.1701, 0.1434], ["O", 0.3662, 0.2306, 0.6824], ["O", 0.0293, 0.6357, 0.4468], ["O", 0.7713, 0.0974, 0.5425], ["O", 0.651, 0.4387, 0.0114], ["O", 0.2901, 0.3823, 0.5013], ["O", 0.6229, 0.9331, 0.5377], ["O", 0.9333, 0.7663, 0.6113], ["O", 0.0136, 0.407, 0.4099], ["Si", 0.0826, 0.4975, 0.766], ["La", 0.9425, 0.9493, 0.4976], ["O", 0.2189, 0.8394, 0.9993], ["O", 0.8471, 0.1855, 0.729], ["O", 0.8525, 0.7891, 0.4144], ["O", 0.2598, 0.2835, 0.2866], ["O", 0.4469, 0.5609, 0.5523], ["Si", 0.0838, 0.8459, 0.0293], ["O", 0.4499, 0.5013, 0.991], ["La", 0.4727, 0.8357, 0.7383], ["La", 0.8485, 0.9671, 0.0759], ["O", 0.7895, 0.3928, 0.1708], ["La", 0.4957, 0.3627, 0.5718], ["O", 0.6396, 0.5465, 0.2236], ["La", 0.0493, 0.2214, 0.3383], ["O", 0.6424, 0.1008, 0.2978], ["O", 0.165, 0.3893, 0.0476], ["O", 0.4406, 0.7815, 0.5487], ["O", 0.9316, 0.9788, 0.7431], ["Si", 0.4369, 0.1169, 0.7032], ["O", 0.4191, 0.5525, 0.3061], ["O", 0.3954, 0.7148, 0.9485], ["Si", 0.7744, 0.1321, 0.2809], ["O", 0.9766, 0.1817, 0.5414], ["O", 0.1879, 0.7781, 0.5671], ["O", 0.0958, 0.0933, 0.1742], ["O", 0.8356, 0.2301, 0.3536], ["Si", 0.1329, 0.9769, 0.2352], ["O", 0.7689, 0.6013, 0.7882], ["O", 0.3261, 0.1735, 0.0068], ["La", 0.3052, 0.4497, 0.1674], ["O", 0.583, 0.6687, 0.4048], ["O", 0.4337, 0.229, 0.419], ["Si", 0.826, 0.0603, 0.7906], ["O", 0.942, 0.5487, 0.2555], ["O", 0.7926, 0.6027, 0.0692], ["O", 0.3856, 0.999, 0.6536], ["Si", 0.6608, 0.0406, 0.6083], ["O", 0.095, 0.9802, 0.3682], ["O", 0.4609, 0.0839, 0.8367], ["Si", 0.3596, 0.8615, 0.2603], ["O", 0.5437, 0.6309, 0.8213]]}, "structure_after_r2scan": {"lattice_angstrom": [[12.0, -0.069, 0.332], [-0.069, 11.283, 0.058], [0.332, 0.058, 11.971]], "sites_fractional": [["Si", 0.2987, 0.7389, 0.0377], ["La", 0.1477, 0.2546, 0.6453], ["O", 0.6241, 0.4506, 0.7061], ["Si", 0.5571, 0.5371, 0.3347], ["O", 0.1744, 0.5583, 0.3084], ["O", 0.4878, 0.0835, 0.0534], ["Si", 0.4415, 0.1576, 0.9521], ["Si", 0.7259, 0.7365, 0.0512], ["Si", 0.8515, 0.2061, 0.5833], ["O", 0.8025, 0.0693, 0.9211], ["Si", 0.3001, 0.27, 0.4255], ["O", 0.9676, 0.5309, 0.8735], ["O", 0.491, 0.9059, 0.2824], ["O", 0.3584, 0.7724, 0.1517], ["O", 0.3056, 0.7452, 0.7636], ["O", 0.7125, 0.9965, 0.7321], ["O", 0.1491, 0.387, 0.8386], ["O", 0.226, 0.6196, 0.0567], ["O", 0.7831, 0.8091, 0.9471], ["Si", 0.7276, 0.4951, 0.1199], ["O", 0.6011, 0.4296, 0.4099], ["O", 0.1136, 0.1044, 0.79], ["O", 0.6118, 0.6821, 0.6299], ["Si", 0.0425, 0.5542, 0.3471], ["O", 0.2972, 0.9759, 0.2494], ["Si", 0.9005, 0.6973, 0.5046], ["O", 0.1003, 0.9913, 0.6056], ["O", 0.732, 0.8189, 0.159], ["O", 0.7927, 0.3303, 0.574], ["O", 0.5623, 0.1331, 0.641], ["O", 0.2234, 0.1625, 0.4815], ["Si", 0.5081, 0.6329, 0.9558], ["Si", 0.5206, 0.6712, 0.5329], ["La", 0.1288, 0.2042, 0.9796], ["O", 0.5999, 0.6853, 0.0348], ["O", 0.1212, 0.6153, 0.7419], ["Si", 0.1861, 0.7426, 0.7141], ["Si", 0.8413, 0.2721, 0.0783], ["O", 0.1067, 0.8481, 0.7759], ["La", 0.2747, 0.6066, 0.4664], ["La", 0.8182, 0.3983, 0.7779], ["Si", 0.6435, 0.5881, 0.7283], ["O", 0.308, 0.7869, 0.3679], ["O", 0.8207, 0.5842, 0.5215], ["O", 0.0151, 0.7604, 0.003], ["O", 0.1076, 0.8774, 0.1668], ["La", 0.6743, 0.8755, 0.3495], ["O", 0.0469, 0.9895, 0.9869], ["O", 0.4744, 0.3325, 0.1427], ["Si", 0.527, 0.3786, 0.0246], ["La", 0.475, 0.1338, 0.2344], ["O", 0.955, 0.2073, 0.1079], ["O", 0.8377, 0.0138, 0.2779], ["O", 0.5206, 0.2806, 0.9282], ["La", 0.0276, 0.5553, 0.0702], ["La", 0.8057, 0.4374, 0.3967], ["O", 0.8416, 0.312, 0.9509], ["La", 0.915, 0.735, 0.811], ["Si", 0.0684, 0.9833, 0.7381], ["O", 0.0083, 0.4144, 0.688], ["La", 0.2705, 0.9468, 0.4987], ["O", 0.7488, 0.1778, 0.1421], ["O", 0.3666, 0.2333, 0.6852], ["O", 0.0239, 0.6528, 0.4467], ["O", 0.7715, 0.0956, 0.5412], ["O", 0.6536, 0.432, 0.0282], ["O", 0.2807, 0.3823, 0.5109], ["O", 0.6216, 0.9249, 0.5453], ["O", 0.9298, 0.7749, 0.6132], ["O", 0.0099, 0.4212, 0.3942], ["Si", 0.0691, 0.484, 0.7873], ["La", 0.951, 0.9633, 0.4814], ["O", 0.2293, 0.8468, 0.9864], ["O", 0.8481, 0.181, 0.723], ["O", 0.8484, 0.7986, 0.4221], ["O", 0.2594, 0.2959, 0.3009], ["O", 0.4479, 0.5513, 0.5527], ["Si", 0.0996, 0.8679, 0.0289], ["O", 0.4589, 0.5032, 0.9963], ["La", 0.4667, 0.8327, 0.7397], ["La", 0.8614, 0.9755, 0.0721], ["O", 0.8214, 0.3989, 0.1526], ["La", 0.5008, 0.3529, 0.5721], ["O", 0.6551, 0.5387, 0.2301], ["La", 0.0549, 0.2522, 0.2835], ["O", 0.6432, 0.0987, 0.3232], ["O", 0.122, 0.3808, 0.1245], ["O", 0.4373, 0.7791, 0.5511], ["O", 0.9296, 0.9698, 0.7584], ["Si", 0.433, 0.1147, 0.7053], ["O", 0.4292, 0.5395, 0.3058], ["O", 0.4081, 0.7257, 0.9511], ["Si", 0.7673, 0.1375, 0.2772], ["O", 0.9746, 0.1819, 0.5325], ["O", 0.1964, 0.764, 0.5811], ["O", 0.1475, 0.1107, 0.1685], ["O", 0.8381, 0.2384, 0.336], ["Si", 0.1607, 0.9884, 0.2335], ["O", 0.7658, 0.6062, 0.7735], ["O", 0.3152, 0.2001, 0.9736], ["La", 0.2994, 0.4546, 0.1722], ["O", 0.5837, 0.6638, 0.4057], ["O", 0.4295, 0.2298, 0.4191], ["Si", 0.8205, 0.0547, 0.7918], ["O", 0.9563, 0.5782, 0.2509], ["O", 0.7952, 0.6096, 0.0659], ["O", 0.378, 0.9968, 0.6552], ["Si", 0.6621, 0.0353, 0.6114], ["O", 0.1043, 0.9891, 0.3593], ["O", 0.4564, 0.0792, 0.8347], ["Si", 0.3702, 0.851, 0.2614], ["O", 0.5537, 0.6375, 0.8265]]}, "run_times": ["r²SCAN and HSE06 on the channel in our DFT code, 2 runs (3 to 12 atoms): 8 to 30 s each on 16 vCPUs (AMD EPYC, Intel Xeon).", "melt, quench and vibrations of the glass with PET-MAD, 6 runs (112 atoms): 1,949 to 2,708 s each on 4 vCPUs (AMD EPYC).", "r²SCAN relaxation of the glass in our DFT code, 6 runs (112 atoms): 209 to 543 s each on 16 vCPUs (AMD EPYC).", "levels of the glass in our DFT code, once with HSE06 and twice with dielectric-dependent PBE0, 6 runs (112 atoms): 307 to 638 s each on 16 vCPUs (AMD EPYC).", "melt and quench of the film with PET-MAD, 16 runs (124 atoms): 899 to 2,274 s each on 4 vCPUs (AMD EPYC, Intel Xeon).", "relaxation of the sheet on the film with PET-MAD and D3, 16 runs (160 atoms): 466 to 1,308 s each on 4 vCPUs (AMD EPYC).", "r²SCAN+rVV10 relaxation of the stack in our DFT code, 16 runs (160 atoms): 60 to 204 s each on 16 vCPUs (AMD EPYC, Intel Xeon)."]}